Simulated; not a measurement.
{"material": "amorphous SiO₂/largely crystalline HfO₂ with an oxide layer of 50% Lu and 50% Mo", "family": "dipole layers between amorphous silica and largely crystalline hafnia", "design": {"dopant": "Lu", "codopant": "Mo", "share": 50}, "added_cations_1e14_per_cm2": {"Lu": 3.63, "Mo": 3.63}, "method": "Learned potentials made this structure. NEP89 quenched the two films, and PET-MAD relaxed them, and then, with every mass set to 25 u, melted the middle of the stack at 5000 K, held it at 3200 K for 4.5 ps, cooled it to 1400 K in 9 ps and then to 100 K, and relaxed it. r²SCAN at 500 eV (PAW, Γ point, dipole correction) then relaxed it for up to 12 steps, towards 0.12 eV/Å. Atoms tagged 0 stayed where the potentials put them, and those tagged 2 moved as one body. The undoped stacks' and crystalline oxides' values were calculated beforehand in the DFT code, with the same PAW files. A threshold shift is the vacuum step of a blank, which is the same stack with a layer of HfO₂, less this stack's.", "check_against_measurements": "This method missed its check: for six elements, differences between mean shifts were 0.32 V off, where 0.25 was allowed and predicting no change gives 0.44. That supports a large change's direction, and not its size. The other quantities are unchecked. No measured shift was compared for Lu. No measured shift was compared for Mo.", "limits": "There is no silicon channel, gate metal or fixed charge, and the layer was put at the interface by hand. The potentials have no explicit long-range electrostatics. PET-MAD's energies favour large dipoles more than r²SCAN's do, so it probably exaggerates differences between layers. The slab's free faces can set its gap. The melt's height is fixed by an assumed volume for each oxide, which the added thickness mostly repeats.", "note": "This is one small glass. Its step scatters from glass to glass by 0.6 to 1.2 V, depending on the layer, so only the mean of many is a prediction. A state's shares are as the DFT code divides it among the atoms, and another division would give other shares.", "zero_of_the_shifts": "The blank only adds HfO₂ to HfO₂, which should shift nothing, yet its vacuum step lies 0.26 ± 0.05 V from that of the stack with no layer, for an unknown cause. So the zero of these shifts is unsure by about that much, and those from the blank were mostly more negative than the measured ones. This layer's mean shift is negative from the blank and positive from the stack with no layer, so the calculation doesn't show which way it moves a threshold.", "threshold_shift_of_all_cells_V": {"mean": -0.122, "standard_error": 0.081, "cells": 127, "mean_from_the_stack_with_no_layer": 0.147}, "r2SCAN": {"vacuum_step_hafnia_less_silica_eV": 0.504, "slab_gap_eV": 1.837, "highest_filled_state_shares": {"Si": 0.0, "O": 0.92, "Hf": 0.05, "Lu": 0.02, "Mo": 0.01}, "lowest_empty_state_shares": {"Si": 0.02, "O": 0.41, "Hf": 0.0, "Lu": 0.0, "Mo": 0.56}, "threshold_shift_V": -1.745, "largest_force_left_eV_per_angstrom": 0.064, "dopants": {"Lu": {"effective_coordination_number": 5.03, "oxygen_bond_angstrom": 2.184, "share_of_its_oxygens_on_Si": 0.11, "share_of_its_oxygens_on_Hf": 0.56}, "Mo": {"effective_coordination_number": 3.86, "oxygen_bond_angstrom": 1.779, "share_of_its_oxygens_on_Si": 0.13, "share_of_its_oxygens_on_Hf": 0.2}}, "Si_O_Si_bridges": 46, "oxygens_on_one_Si": 4, "O_O_bonds": 0}, "structure_from_the_learned_potentials": {"cell_angstrom": [10.5, 10.5, 30.0], "elements": "Si Si O O O O Si Si O Si Si Si O O Si O O O O O Si Si Si O Si Si O O Si Si O Si O O O O O Si Si O O O O O O O O O O O Si O Si O O O Si O O O Si O O O O O O O O Si Si O O O O O Hf Hf Hf O O O Hf O O O O O Hf O Hf O Hf O O O O Hf O O Hf O Hf Hf Hf O O Hf Hf O Hf O O O O O Hf O O O O O Hf Hf Hf O Hf O Hf O O O O O O Hf O O O O O Hf O Hf Lu O Mo Lu Mo Lu O O O O O Mo O O O O O O O O Mo O O Lu O O", "tags": "11101110100010000010101010011111000100001110011001001010010111100110010111211111121212222121212112221222111211222212111221212112221111222222112111111111111111111111111111", "positions_angstrom": [[1.469, 1.514, 11.219], [7.969, 1.155, 9.18], [1.892, 5.66, 9.602], [2.651, 1.291, 7.25], [3.702, 2.516, 20.907], [7.543, 8.111, 10.251], [1.212, 4.098, 14.234], [8.625, 1.405, 6.141], [7.446, 6.891, 12.508], [2.862, 2.906, 7.181], [1.826, 6.92, 8.534], [10.411, 3.842, 6.091], [10.442, 3.772, 13.221], [6.499, 3.457, 7.414], [7.624, 4.631, 7.458], [4.256, 3.054, 6.26], [7.015, 5.874, 6.634], [8.949, 10.359, 5.718], [1.22, 8.196, 15.362], [7.37, 8.236, 5.593], [9.154, 0.604, 11.939], [3.783, 0.12, 7.288], [2.491, 4.184, 10.005], [3.461, 9.398, 6.257], [7.474, 8.401, 11.846], [7.291, 8.768, 8.799], [8.755, 1.414, 7.784], [7.741, 4.326, 13.432], [8.961, 3.446, 12.718], [7.591, 3.94, 10.245], [8.435, 1.838, 12.851], [3.874, 4.549, 12.796], [2.096, 7.242, 5.388], [6.136, 8.044, 7.909], [7.091, 1.838, 5.655], [4.355, 3.058, 13.377], [9.135, 4.276, 7.004], [0.604, 6.722, 5.875], [6.324, 7.329, 6.445], [3.176, 3.6, 8.639], [2.717, 1.404, 12.25], [0.224, 0.964, 12.131], [7.148, 2.448, 9.752], [7.843, 4.937, 9.022], [9.776, 2.42, 5.509], [8.55, 9.597, 12.248], [1.65, 8.349, 9.326], [1.421, 3.504, 6.674], [3.222, 7.095, 7.711], [8.944, 3.784, 11.134], [3.409, 7.758, 6.232], [8.639, 8.682, 7.84], [6.738, 5.411, 12.636], [4.869, 7.239, 5.724], [3.142, 9.419, 11.271], [10.0, 7.893, 5.61], [8.78, 8.806, 6.191], [1.633, 0.476, 9.977], [7.026, 10.352, 9.047], [6.515, 4.682, 11.194], [3.179, 1.901, 13.722], [5.216, 5.409, 13.239], [1.436, 3.031, 10.578], [5.224, 0.85, 7.064], [3.758, 9.966, 8.749], [0.832, 0.589, 15.259], [3.58, 4.37, 11.205], [0.204, 5.249, 5.254], [0.657, 6.54, 7.492], [2.524, 9.65, 9.762], [5.748, 2.313, 6.542], [9.018, 0.818, 10.349], [8.625, 0.872, 19.061], [0.76, 4.55, 18.802], [7.913, 2.499, 24.74], [3.718, 6.097, 20.598], [7.35, 5.784, 19.015], [4.775, 4.309, 20.613], [2.312, 2.526, 19.394], [6.333, 7.426, 15.032], [0.987, 9.562, 21.068], [2.663, 6.004, 24.734], [10.292, 7.707, 20.653], [10.354, 2.502, 24.683], [3.47, 0.831, 19.126], [7.915, 5.998, 24.735], [2.656, 9.503, 24.738], [10.308, 7.755, 22.726], [9.059, 7.751, 24.313], [2.3, 2.047, 17.231], [6.472, 9.499, 23.213], [0.965, 2.659, 20.941], [9.06, 0.748, 24.315], [8.986, 6.188, 20.177], [7.585, 4.246, 22.923], [1.11, 7.777, 19.164], [8.932, 2.491, 20.974], [3.806, 0.75, 24.313], [5.058, 0.749, 22.728], [7.588, 0.747, 22.927], [2.315, 9.498, 19.339], [5.059, 7.748, 22.726], [3.806, 7.752, 24.31], [3.809, 4.251, 24.314], [9.997, 0.69, 20.556], [6.22, 9.534, 21.038], [5.864, 2.066, 16.327], [1.223, 6.004, 23.207], [4.948, 7.749, 20.532], [6.225, 2.439, 21.112], [6.473, 5.998, 23.212], [7.586, 7.75, 22.925], [5.058, 4.25, 22.73], [10.31, 0.75, 22.727], [0.9, 5.92, 21.107], [10.355, 6.003, 24.68], [9.88, 4.671, 17.219], [8.054, 5.48, 17.192], [5.165, 9.371, 16.537], [2.336, 7.754, 22.919], [2.338, 0.754, 22.921], [2.747, 6.257, 17.065], [6.472, 2.496, 23.213], [7.461, 2.438, 19.51], [1.22, 9.504, 23.208], [6.031, 0.858, 18.986], [4.842, 0.735, 20.662], [10.35, 9.504, 24.682], [1.223, 2.502, 23.21], [2.661, 2.503, 24.739], [8.793, 3.932, 18.966], [4.053, 0.889, 14.602], [6.166, 4.134, 19.12], [0.9, 0.796, 19.074], [5.097, 9.499, 24.68], [9.06, 4.248, 24.31], [5.103, 2.499, 24.687], [5.105, 6.003, 24.686], [7.908, 9.5, 24.746], [2.337, 4.252, 22.923], [3.355, 4.192, 19.047], [10.103, 4.274, 20.577], [10.309, 4.248, 22.725], [2.408, 6.086, 18.935], [6.105, 1.756, 14.442], [3.651, 7.962, 18.83], [6.762, 8.913, 15.742], [3.245, 8.103, 16.326], [4.25, 8.415, 12.325], [7.389, 9.59, 19.155], [6.934, 10.293, 14.595], [6.212, 5.927, 21.071], [4.18, 6.965, 11.486], [2.452, 4.97, 13.514], [10.268, 9.809, 17.216], [10.182, 8.29, 16.176], [3.718, 9.479, 20.831], [10.185, 6.782, 17.126], [2.465, 9.864, 17.259], [1.986, 2.686, 14.45], [9.044, 9.292, 20.457], [3.697, 8.216, 13.951], [7.849, 8.827, 17.169], [5.996, 9.042, 12.224], [0.764, 1.025, 16.889], [10.131, 2.415, 16.955], [8.955, 8.35, 14.932], [4.3, 0.887, 17.066], [6.398, 7.572, 19.076], [0.514, 4.676, 15.535]]}, "structure_after_r2SCAN": {"cell_angstrom": [10.5, 10.5, 30.0], "elements": "Si Si O O O O Si Si O Si Si Si O O Si O O O O O Si Si Si O Si Si O O Si Si O Si O O O O O Si Si O O O O O O O O O O O Si O Si O O O Si O O O Si O O O O O O O O Si Si O O O O O Hf Hf Hf O O O Hf O O O O O Hf O Hf O Hf O O O O Hf O O Hf O Hf Hf Hf O O Hf Hf O Hf O O O O O Hf O O O O O Hf Hf Hf O Hf O Hf O O O O O O Hf O O O O O Hf O Hf Lu O Mo Lu Mo Lu O O O O O Mo O O O O O O O O Mo O O Lu O O", "tags": "11101110100010000010101010011111000100001110011001001010010111100110010111211111121212222121212112221222111211222212111221212112221111222222112111111111111111111111111111", "positions_angstrom": [[1.542, 1.515, 11.207], [7.992, 1.142, 9.192], [1.909, 5.665, 9.597], [2.651, 1.291, 7.25], [3.913, 2.454, 20.815], [7.58, 8.092, 10.221], [1.346, 4.071, 14.154], [8.625, 1.405, 6.141], [7.558, 6.866, 12.441], [2.862, 2.906, 7.181], [1.826, 6.92, 8.534], [10.411, 3.842, 6.091], [10.566, 3.722, 13.144], [6.499, 3.457, 7.414], [7.624, 4.631, 7.458], [4.256, 3.054, 6.26], [7.015, 5.874, 6.634], [8.949, 10.359, 5.718], [1.446, 8.11, 15.319], [7.37, 8.236, 5.593], [9.238, 0.58, 11.914], [3.783, 0.12, 7.288], [2.528, 4.197, 10.015], [3.461, 9.398, 6.257], [7.55, 8.383, 11.821], [7.291, 8.768, 8.799], [8.755, 1.414, 7.784], [7.867, 4.324, 13.402], [9.071, 3.438, 12.673], [7.638, 3.927, 10.246], [8.525, 1.833, 12.8], [3.992, 4.548, 12.742], [2.096, 7.242, 5.388], [6.136, 8.044, 7.909], [7.091, 1.838, 5.655], [4.484, 3.055, 13.278], [9.135, 4.276, 7.004], [0.604, 6.722, 5.875], [6.324, 7.329, 6.445], [3.176, 3.6, 8.639], [2.828, 1.396, 12.176], [0.304, 0.935, 12.104], [7.18, 2.439, 9.753], [7.843, 4.937, 9.022], [9.776, 2.42, 5.509], [8.642, 9.567, 12.187], [1.647, 8.356, 9.305], [1.421, 3.504, 6.674], [3.222, 7.095, 7.711], [9.018, 3.779, 11.087], [3.409, 7.758, 6.232], [8.639, 8.682, 7.84], [6.839, 5.403, 12.64], [4.869, 7.239, 5.724], [3.155, 9.379, 11.265], [10.0, 7.893, 5.61], [8.78, 8.806, 6.191], [1.664, 0.483, 9.95], [7.026, 10.352, 9.047], [6.576, 4.646, 11.214], [3.334, 1.884, 13.642], [5.315, 5.413, 13.223], [1.487, 3.041, 10.588], [5.224, 0.85, 7.064], [3.758, 9.966, 8.749], [1.111, 0.522, 15.153], [3.674, 4.384, 11.147], [0.204, 5.249, 5.254], [0.657, 6.54, 7.492], [2.534, 9.642, 9.774], [5.748, 2.313, 6.542], [9.072, 0.802, 10.322], [8.833, 0.805, 18.949], [0.968, 4.486, 18.705], [8.131, 2.431, 24.628], [3.936, 6.04, 20.493], [7.55, 5.719, 18.92], [4.99, 4.242, 20.511], [2.525, 2.468, 19.316], [6.559, 7.418, 14.876], [1.196, 9.505, 20.952], [2.881, 5.935, 24.622], [10.497, 7.638, 20.549], [10.572, 2.434, 24.571], [3.663, 0.759, 19.068], [8.133, 5.929, 24.623], [2.874, 9.434, 24.626], [10.526, 7.686, 22.614], [9.277, 7.682, 24.201], [2.55, 1.993, 17.137], [6.69, 9.43, 23.101], [1.172, 2.592, 20.837], [9.278, 0.68, 24.203], [9.201, 6.125, 20.064], [7.803, 4.177, 22.812], [1.32, 7.714, 19.063], [9.139, 2.418, 20.867], [4.024, 0.682, 24.201], [5.276, 0.681, 22.616], [7.806, 0.678, 22.815], [2.519, 9.435, 19.262], [5.277, 7.68, 22.614], [4.024, 7.683, 24.198], [4.027, 4.183, 24.203], [10.206, 0.623, 20.447], [6.439, 9.473, 20.913], [6.055, 2.041, 16.238], [1.441, 5.935, 23.095], [5.159, 7.684, 20.42], [6.439, 2.352, 20.992], [6.691, 5.929, 23.1], [7.804, 7.682, 22.813], [5.276, 4.181, 22.618], [10.528, 0.682, 22.615], [1.119, 5.85, 20.986], [10.573, 5.934, 24.568], [10.065, 4.627, 17.145], [8.232, 5.39, 17.084], [5.371, 9.327, 16.429], [2.554, 7.686, 22.807], [2.556, 0.685, 22.81], [2.937, 6.154, 16.988], [6.69, 2.428, 23.101], [7.683, 2.376, 19.404], [1.438, 9.435, 23.096], [6.212, 0.785, 18.837], [5.06, 0.665, 20.566], [10.568, 9.435, 24.571], [1.441, 2.434, 23.098], [2.879, 2.434, 24.627], [9.0, 3.874, 18.876], [4.238, 0.858, 14.467], [6.375, 4.064, 19.019], [1.109, 0.743, 18.963], [5.315, 9.43, 24.569], [9.278, 4.179, 24.199], [5.321, 2.43, 24.575], [5.323, 5.934, 24.574], [8.126, 9.431, 24.634], [2.555, 4.184, 22.812], [3.569, 4.125, 18.958], [10.317, 4.209, 20.483], [10.527, 4.18, 22.613], [2.598, 6.0, 18.862], [6.279, 1.742, 14.357], [3.857, 7.912, 18.7], [6.965, 8.891, 15.631], [3.445, 8.026, 16.327], [4.328, 8.409, 12.299], [7.599, 9.524, 19.042], [7.152, 10.296, 14.514], [6.43, 5.862, 20.948], [4.282, 6.948, 11.476], [2.559, 4.964, 13.426], [10.478, 9.764, 17.101], [10.384, 8.233, 16.085], [3.929, 9.398, 20.739], [10.357, 6.739, 17.062], [2.672, 9.839, 17.18], [2.139, 2.674, 14.363], [9.259, 9.217, 20.329], [3.843, 8.171, 13.928], [8.063, 8.777, 17.037], [6.072, 9.041, 12.163], [1.022, 0.96, 16.785], [10.381, 2.347, 16.843], [9.189, 8.299, 14.808], [4.542, 0.825, 17.048], [6.604, 7.507, 18.95], [0.648, 4.664, 15.433]]}, "run_times": ["melt and quench of 2 cells with the learned potential PET-MAD, 64 runs (170 atoms): 2,502 to 6,261 s each on 4 vCPUs (AMD EPYC, Intel Xeon).", "r²SCAN relaxation, 128 runs (170 atoms): 121 to 1,230 s each on 16 vCPUs (AMD EPYC, Intel Xeon).", "HSE06 single point, 4 runs (170 atoms): 420 to 879 s each on 16 vCPUs (AMD EPYC)."]}